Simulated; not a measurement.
{"formula": "Ba2Au4SnBi3", "space_group": "P-4m2", "property": "orbital make-up of the electronic states", "method": {"name": "r²SCAN+rVV10, with Löwdin's projections of the states", "program": "our DFT code", "known_error": "In our tests on 61 crystals, our DFT code and VASP agreed within 0.05 eV on a centre and 1 point on a share nine times in ten, but another choice of orbitals often changes a share by 10 to 60% of itself, and typically moves a centre by 0.1 eV, or by 0.3 for an early metal's d and 0.7 for a metal's p."}, "notes": ["Our DFT code projects the states on free atoms' orbitals, made orthogonal by Löwdin's method, and our own script averages over energy, so counts and shares are approximate.", "A shell's centre is the mean energy of the middle 80% of its filled states, over all its element's atoms, and its marks are the means around their 10% and 90% points. Its count includes its share of the bonds, so a formally empty shell has one too.", "Energies are from the Fermi level, and states are counted down to −12 eV, or −17 for Ba 5p, Sn 5s, Sn 5p, Bi 6s and Bi 6p. A shell may have gaps between its marks, so its centre is a mean and needn't be a level. Weight in a distant band can pull a mark far out, and the centre too.", "Densities of states are of both spins, and are converged to about 5%, except beside narrow peaks and in dips. Those at the Fermi level are averaged over about 0.1 eV, so beside a steep edge they take in its tail.", "The rest of the states lies in shells that aren't named, such as most elements' outer s, or in no orbital, as between the atoms. Most metals' empty p shells aren't projected on, so their neighbours' counts and shares take in part of that weight.", "The empty d shell of Ba is projected on for the shares, and not for the counts.", "The d shell of Ba is wide enough to take in part of the neighbours' states, so its weight at the Fermi level can be too high.", "These states are calculated without spin–orbit coupling, which would split Au 5d, Ba 5p, Bi 6p and Sn 5p."], "values": {"filled_shells": {"Ba 5p": {"electrons_per_atom": 6.0, "centre_eV": -14.04, "lower_mark_eV": -14.2, "upper_mark_eV": -13.7}, "Au 5d": {"electrons_per_atom": 9.7, "centre_eV": -4.77, "lower_mark_eV": -5.7, "upper_mark_eV": -3.4}, "Sn 5s": {"electrons_per_atom": 1.7, "centre_eV": -7.08, "lower_mark_eV": -8.7, "upper_mark_eV": -1.9}, "Sn 5p": {"electrons_per_atom": 3.0, "centre_eV": -2.83, "lower_mark_eV": -6.9, "upper_mark_eV": -0.5}, "Bi 6s": {"electrons_per_atom": 1.9, "centre_eV": -11.21, "lower_mark_eV": -12.1, "upper_mark_eV": -4.9}, "Bi 6p": {"electrons_per_atom": 3.8, "centre_eV": -3.12, "lower_mark_eV": -6.1, "upper_mark_eV": -0.6}}, "states_at_the_fermi_level_per_eV_per_atom": 0.31, "mean_states_per_eV_per_atom_in_ranges_from_the_fermi_level": {"−1.5 to 0 eV": 0.46, "−0.3 to 0 eV": 0.34, "0 to 0.3 eV": 0.31, "0 to 1.5 eV": 0.32}, "shares_at_the_fermi_level_percent": {"Bi 6p": 42, "Ba 5d": 18, "Sn 5p": 13, "Au 5d": 12, "Bi 6s": 1, "Sn 5s": 1, "the rest": 12}, "states_at_the_fermi_level_per_eV_per_atom_of_its_element": {"Ba 5d": 0.27, "Au 5d": 0.095, "Sn 5s": 0.03, "Sn 5p": 0.41, "Bi 6s": 0.015, "Bi 6p": 0.43}}, "structure": {"cell": {"a": 4.998, "c": 11.168}, "sites": [["Ba", "2g", 0, 0.5, 0.2387], ["Au", "1a", 0, 0, 0], ["Au", "1b", 0.5, 0.5, 0], ["Au", "2g", 0, 0.5, 0.6221], ["Sn", "1c", 0.5, 0.5, 0.5], ["Bi", "1d", 0, 0, 0.5], ["Bi", "2g", 0, 0.5, 0.8719]], "relaxed_in": "r²SCAN+rVV10", "starting_structure": "a calculated one from the Alexandria database"}, "ground_state": {"method": "r²SCAN+rVV10", "program": "our DFT code", "energy_above_hull_meV_per_atom": 26, "magnetic_order": "none"}, "notes_on_the_results": {"notes": ["Within 1.5 eV of the Fermi level the density of states, per eV and atom and averaged over about 0.1 eV, is highest (0.58) at the lower end of that range. Within 1.5 eV of the Fermi level it is lowest (0.22) at +0.65 eV."]}, "run_times": {"this_property": ["Our DFT code, r²SCAN+rVV10 single point with density of states, 2 runs (10 atoms, 196 k-points, 1,014-point k-mesh for the density of states): 41 to 48 s each on 16 vCPUs (AMD EPYC).", "Of these, the runs added for the analysis of the shells (methods run: r²SCAN+rVV10) used 11 vCPU-minutes.", "Of these, the runs added for the analysis of the Fermi level (methods run: r²SCAN+rVV10) used 13 vCPU-minutes.", "A calculation may also rest on runs that weren't added for it."]}}